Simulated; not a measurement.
{"formula": "CdTe", "space_group": "F-43m", "property": "a calculation that gave no result", "of": {"calculation": "a search for hops corrected by DFT", "settings": {"ion": "Cd", "by": "interstitial", "directions": 1}}, "method": {"name": "a search for hops corrected by DFT, for the crystal as relaxed in r²SCAN+rVV10", "program": "UPET 0.3.1, and the DFT code"}, "notes": ["The remaining notes are on the crystal's structure and ground state.", "Without spin–orbit coupling, a narrow gap in r²SCAN+rVV10 of a compound of Sb, Te, Hg or Tl can be too wide as well as too narrow.", "With spin–orbit coupling a gap in r²SCAN+rVV10 is usually too narrow, so it needn't be nearer the real one than the gap without."], "structure": {"cell": {"a": 6.52}, "sites": [["Cd", "4a", 0, 0, 0], ["Te", "4c", 0.25, 0.25, 0.25]], "relaxed_in": "r²SCAN+rVV10", "starting_structure": "a measured one from the Crystallography Open Database"}, "ground_state": {"method": "r²SCAN+rVV10", "program": "dft", "energy_above_hull_meV_per_atom": 0, "magnetic_order": "none"}, "notes_on_the_results": {"notes": ["No barrier is given for interstitial Cd, since what the learned potential takes for a saddle is, in DFT, lower than the place that it leads from, so the true saddle wasn't found. The search ran in the learned potential PET-MAD, in a supercell of 54 atoms that repeats every 13.8 Å, with the crystal's lattice held. The interstitial is made by adding Cd²⁺, against a uniform background charge. As the potential relaxes it, without DFT, the interstitial can rest in several forms. Form A is at (0.00, 0.00, 0.50), with 4 Te at 2.86 Å and 6 Cd at 3.41 Å. Form B, which is 0.40 eV higher, is at (0.25, 0.25, 0.75), with 6 Te at 3.22 to 3.30 Å and 4 Cd at 3.03 Å. In r²SCAN+rVV10, with the potential's correction for the cell's size, form A is the lowest, and form B is 0.45 eV higher. Energies are counted from the interstitial's lowest form, and the potential's values, with the same correction for the cell's size, are in brackets. Those, and the lengths of the hops, come from structures that the potential relaxed and DFT didn't. The interstitial's hops calculated in r²SCAN+rVV10 are one from form A to form B, of 2.80 Å along ⟨111⟩, with its saddle at 0.40 eV (0.52); one from form B to form B, in which 2 atoms move together, by 2.85 and 2.81 Å, at 0.63 eV (0.67). The potential's own energies, on structures that it relaxed and DFT didn't, give 0.52 eV. Taken as they stand, DFT's give a path in all three directions at 0.45 eV, which includes +0.04 eV for the cell's size, from structures that the potential relaxed and DFT didn't. That figure fails a check, so it may be far off, and doesn't count as a value. In the supercell the potential has 0.48 eV for the saddle that limits its own easiest path, and on the same structures, with no atom moved, a second potential, PET-OMat, has 0.35 eV."]}, "run_times": {"this_calculation": ["The learned potential PET-MAD, relaxations and nudged elastic bands for an interstitial's hops (55 atoms, at least 2 paths, minima and saddles relaxed again with 325 atoms): 74 s on 16 vCPUs (AMD EPYC).", "The learned potential PET-MAD, finite-difference Hessian to precondition DFT's steps, 4 runs (55 atoms): 32 to 45 s each on 4 vCPUs (AMD EPYC), summing to 2.8 min.", "r²SCAN+rVV10 single point, 8 runs (55 atoms, 1 k-point, charged cell): 40 s to 1.7 min each on 16 vCPUs (AMD EPYC), summing to 8.1 min.", "Together these used 2.7 vCPU-hours."]}}